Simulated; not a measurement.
{"formula": "Ca4CrN4", "space_group": "P-1", "property": "band gap", "method": {"name": "HSE06, without phonons or spin–orbit coupling", "program": "dft", "known_error": "In our tests on 44 magnetic insulators of 3d metals, HSE06 missed the measured gap, mostly an edge of absorption, by 0.7 eV on average, and was usually too wide."}, "notes": ["Whether the gap is direct is judged in the zone of the magnetic cell, which is twice as large as the crystal's primitive cell and folds its bands.", "HSE06 can open a false gap in a magnetic chalcogenide, pnictide or intermetallic compound of V, Cr, Fe, Co or Ni that is really a metal, or make a real gap far too wide: in one of our tests three times the measured one.", "The remaining notes are on the crystal's structure and ground state.", "r²SCAN can choose the wrong magnetic order, or give one to a crystal that really has none."], "values": {"band_gap_eV": 1.45, "gap_type": "indirect", "least_direct_gap_eV": 1.69}, "structure": {"cell": {"a": 5.882, "b": 5.997, "c": 8.735, "alpha": 71.63, "beta": 79.55, "gamma": 68.26}, "sites": [["Ca", "2i", 0.2174, 0.4334, 0.3319], ["Ca", "2i", 0.2282, 0.9568, 0.1125], ["Ca", "2i", 0.2685, 0.7807, 0.5229], ["Ca", "2i", 0.2708, 0.5116, 0.9304], ["Cr", "2i", 0.282, 0.1516, 0.7461], ["N", "2i", 0.0293, 0.2936, 0.8896], ["N", "2i", 0.0999, 0.1719, 0.5854], ["N", "2i", 0.4796, 0.8369, 0.853], ["N", "2i", 0.4713, 0.3643, 0.6952]], "relaxed_in": "r²SCAN", "starting_structure": "a calculated one from the Materials Project"}, "ground_state": {"method": "r²SCAN", "program": "dft", "energy_above_hull_meV_per_atom": 45, "band_gap_eV": 0.45, "magnetic_order": "antiferromagnetic"}, "run_times": {"this_property": ["HSE06 single point with band energies (36 atoms, 16 k-points, bands at 8 k-points, spin-polarised): 96 s on 32 vCPUs (AMD EPYC)."]}}